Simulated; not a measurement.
{"formula": "ThCoGe", "space_group": "Cmcm", "property": "Bader charges", "method": {"name": "r²SCAN, with Bader's analysis of the density", "program": "our DFT code", "known_error": "In our tests on over 100 crystals, our DFT code's and VASP's mean charges of an element differed by 0.01 e in the median, and by about 0.3 e at most, in perchlorates, where our DFT code's match a calculation with all the electrons."}, "notes": ["A Bader charge is not an oxidation state: in a salt it's usually smaller, and in an alloy it also counts how the atoms share the space.", "Our own script averages the atoms' charges, and gives any maximum of the density on a bond between two like atoms of a non-metal or metalloid to those atoms.", "Electrons between the atoms, as in an electride, count as an atom's unless the density has a maximum there.", "The values leave out spin–orbit coupling.", "The remaining notes are on the crystal's structure and ground state.", "r²SCAN puts the magnetic metals Cr, Fe and Co too low in energy beside many of their compounds, so one that has been made can seem unstable, most of all where that element is among its competing phases.", "r²SCAN can give a metal moments that are too large, or that the real one lacks, and can choose the wrong order."], "caution": "The crystal's structure or ground state is in some doubt; see the notes after the results.", "values": {"mean_charges_e": {"Th": 1.7, "Co": -0.66, "Ge": -1.04}, "mean_basin_volumes_Å3": {"Th": 22.4, "Co": 16.5, "Ge": 20.8}}, "structure": {"cell": {"a": 4.056, "b": 7.346, "c": 8.03}, "sites": [["Th", "4a", 0, 0, 0], ["Co", "4c", 0, 0.3505, 0.25], ["Ge", "4c", 0, 0.6754, 0.25]], "relaxed_in": "r²SCAN", "starting_structure": "a calculated one, made by putting other elements into a structure from the Materials Project or the Crystallography Open Database and relaxing it with the learned potential PET-OMat"}, "ground_state": {"method": "r²SCAN", "program": "our DFT code", "energy_above_hull_meV_per_atom": 39, "magnetic_order": "ferromagnetic"}, "notes_on_the_results": {"notes": ["The remaining notes are on the crystal's structure and ground state.", "The crystal lies 39 meV per atom above another structure of this formula, one built by analogy with a form of CeCoGe, in space group P4/nmm."]}, "run_times": {"this_property": ["Our DFT code, r²SCAN single point with Bader charges (6 atoms, 768 k-points, spin-polarised): 83 s on 4 vCPUs (Intel Xeon)."]}}